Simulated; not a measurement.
{"formula": "SnO2", "space_group": "P4_2/mnm", "property": "point defect", "of": {"defect": "interstitial Ti"}, "method": {"name": "r²SCAN supercell at one k-point, searched from several starting structures in PBEsol, relaxed in VASP, given its energies by single points in our DFT code, corrected for its size, and set against HSE06's band edges, with VASP's changes of energy in a larger supercell of 144 atoms", "program": "VASP 6.6.1 for the supercells' structures, with our DFT code for their energies, our DFT code for the band edges and the permittivity, and pydefect 0.10.1 for the correction", "known_error": "Twenty-nine levels of Ti to Cu, nearly all in tetrahedral semiconductors, were 0.2 eV from measured ones on average, but both in gaps of over 3.5 eV were 0.8 too high; formation energies were 0.5 eV off for Schottky and Frenkel pairs, nearly all in halides, and a like calculation of neutral oxygen vacancies was 0.8 eV off; those tests had no larger supercell. All those tests but the oxygen vacancies' had VASP's energies for the supercells, and not our DFT code's. The cells weren't relaxed again in our DFT code, which would usually change the energies only slightly. A capture's relaxation and emission peak are more sensitive to that."}, "notes": ["Charges from +4 to +2 were calculated, in a supercell of 72 atoms whose images lie 9.5 Å apart. There, at one mean-value k-point, away from Γ, VASP relaxed eleven defect structures with PBEsol, and then, with r²SCAN, the best at each charge that the defect held. A relaxation stops, often at its first step in the second functional, once it is predicted to gain under 4 meV more in the first or 8 meV in the second, and that gain is counted. One that runs out of steps may have up to 50 meV left. The size correction (after Kumagai and Oba) uses a static permittivity of 9.6 to 11.9 by axis.", "Where Ti has a partly filled d or f shell, its levels are less sure, since r²SCAN misplaces such a shell.", "The remaining notes are on the crystal's structure and ground state.", "The gap of an oxide of Zn, Cd, In or tetravalent Sn in r²SCAN is often half the real one."], "caution": "Some of these results are doubtful; see the notes after them.", "values": {"host_band_gap_eV": 2.84, "stable_charges": [4, 3, 2], "further_charges_may_be_stable": true, "transition_levels": [{"charges": "+4/+3", "above_valence_band_eV": 2.13, "below_conduction_band_eV": 0.71}, {"charges": "+3/+2", "above_valence_band_eV": null, "below_conduction_band_eV": null}], "formation_energy_with_fermi_level_at_valence_band_top_eV": {"+4": -5.88, "+3": -3.75, "+2": null}, "formation_energy_with_fermi_level_in_mid_gap_eV": -0.2, "growth_for_these_energies": {"favours_the_defect": "most", "chemical_potentials_from_elements_at_0_K_eV": {"Ti": -4.37}, "in_equilibrium_with": ["elemental Sn", "solid TiO₂ from the Materials Project"]}, "unpaired_electrons": {"+4": 0, "+3": 1}, "capture_of_a_carrier": {"charge_before": 3, "captures": "hole", "zero_phonon_line_eV": 2.13, "relaxation_energy_eV": null, "mean_phonon_energy_meV": null, "huang_rhys_factor": null, "classical_barrier_to_nonradiative_capture_eV": null, "emission_peak_if_radiative_eV": null, "emission_width_at_300_K_eV": null}}, "structure": {"cell": {"a": 4.76, "c": 3.201}, "sites": [["Sn", "2a", 0, 0, 0], ["O", "4f", 0.3059, 0.3059, 0]], "relaxed_in": "r²SCAN", "starting_structure": "a measured one from the Crystallography Open Database"}, "ground_state": {"method": "r²SCAN", "program": "our DFT code", "energy_above_hull_meV_per_atom": 0, "magnetic_order": "none"}, "notes_on_the_results": {"notes": ["Aligned by the mean electrostatic potential, HSE06's valence-band top lies 0.90 eV below r²SCAN's, and its conduction-band bottom 0.15 eV above r²SCAN's, whose gap is 1.80 eV with the supercell's settings. These values leave out spin–orbit coupling, which hardly changes the ground state's gap. Unless it is said below, a deep level stays put while those edges move, so its depth changes by that edge's shift.", "The formation energies and levels are from single points in our DFT code with r²SCAN, at the same k-point, on the structures that VASP relaxed: the perfect cell's and the defect's at charges of +4, +3 and +2. The elements' energies are our DFT code's too, as the chemical potentials are. The structures, the spins, the orbitals that decide which states count, the band masses, the changes in the larger supercell and the relaxation that follows a capture are VASP's. So are r²SCAN's own gap and band edges above, and the energy by which the perfect crystal traps a carrier, which therefore compares only roughly with the energies here.", "With r²SCAN, VASP also relaxed the states that are stable or nearly so in a larger supercell, of 144 atoms whose images lie 13.5 Å apart, and corrected them likewise. That changed their energies by −0.07 eV at +4 and +0.01 eV at +3. The results include those changes, while the structures, the relaxation that follows a capture and any other state's energy are the first cell's. Counting from the valence-band top, the first cell alone gave (+4/+3) at 2.05 eV; (+3/+2) not settled; (+2/+1) not settled; (+1/0) not settled.", "The level (+3/+2) isn't given: a further electron may well be held like the one before it, but this method can't show how deeply. It isn't known whether the defect can turn negative.", "At a charge of +4, it has 6 O at 1.89 to 2.03 Å. At a charge of +3, with one unpaired electron and 76% of the atoms' spin on one Ti, it has 6 O at 1.94 to 2.09 Å.", "From its element at 0 K, whatever else that would form, it costs 4.37 eV less.", "At a charge of +3 the defect can capture a hole from the valence-band top, which frees 2.13 eV. The energy that the atoms then give to phonons is too sensitive to the small forces that were left on the initial structure, so it isn't given, and nor is what follows from it. Any error in HSE06's gap passes into these energies. Transitions within Ti's own d or f shells weren't calculated. The hole is taken from its band's edge, though by this method it first traps itself in this crystal, by 0.19 eV, which would lower the zero-phonon line by as much.", "These further numbers aren't settled. By r²SCAN's own states, at +4, +3 and +2, (+3/+2) lies 0.39 eV inside the conduction band. A carrier in a wide orbital is counted from its band edge there, and moves with it from r²SCAN to HSE06. The energy of so spread an electron depends on the cell. At its one k-point, the perfect crystal's lowest empty level lies 0.97 eV above the conduction-band bottom.", "Whether a charge more negative than +2 is stable isn't known, since that turns on an energy that this method can't give.", "These numbers aren't settled, and are only for information. With the Fermi level at the valence-band top, the formation energy came out at −1.14 eV or less at a charge of +2, 1.61 eV or less at +1 and 4.42 eV or less at 0. A bound isn't a run's energy, but that of the next charge with a weakly bound carrier added.", "O₂ is taken as no richer than at 1000 K and 1 bar, and all else is at 0 K. With the Fermi level less than 1.47 eV above the valence-band top its energy is below zero, so it would form until it had pushed the Fermi level back.", "The size correction reaches 3.6 eV in the first supercell, so the energy at a charge of +4 and +3 is less sure. Each charge's spin was chosen at a k-point that splits degenerate levels, and in PBEsol unless another came close there, so a higher one may be the true one. Only its likeliest places were calculated, so a lower one may have been missed. Only the nearest neighbours are listed, so longer bonds may be left out. HSE06 often makes so wide a gap too narrow, by a few tenths of an eV or, in the widest, by over 2 eV, so levels may lie further from one edge or both than is given, and one just inside the true gap may be missed. The edges' error also passes into the formation energies of charged states, and of those with a shallow or localised carrier.", "This defect has no settled list of stable charges in HSE06, so the functionals aren't compared on those, or on whether it has donor or acceptor levels. The one level that can be compared is (+4/+3): r²SCAN and HSE06 put it 75% and 64% of the way up their gaps, and differ by 11% of the gap. Levels that aren't settled in r²SCAN or HSE06 are left out of this comparison, and the functionals may differ more on those. These results aren't independent: the hybrid starts from r²SCAN's structures and spins and tries no other charge, and r²SCAN takes HSE06's band edges. The defect wasn't calculated in DD-RSH-CAM. The programs differ too, since r²SCAN's energies are our DFT code's and a hybrid's are VASP's, which can account for part of any disagreement. In r²SCAN, the two programs put this defect's levels up to 0.05 eV apart, or 1.7% of the gap."]}, "run_times": {"this_property": ["Our DFT code, r²SCAN single point, 5 runs: from 2 s (6 atoms, 175 k-points) to 73 s (73 atoms, 1 k-point, spin-polarised, charged cell) on 4 vCPUs, summing to 2.6 min.", "Our DFT code, HSE06 single point (6 atoms, 175 k-points): 9 s on 16 vCPUs (AMD EPYC).", "Our DFT code, r²SCAN single point with band energies (6 atoms, 250 k-points, bands at 4 k-points): 5 s on 4 vCPUs (AMD EPYC).", "Our DFT code, r²SCAN DFPT Γ-point phonons, permittivity and Born charges with their ground state (6 atoms, 192 k-points, further k-points of its own for the field's response): 4 s on one H100 GPU.", "pydefect, finite-size charge corrections, 18 runs: 2 to 4 s each on 4 vCPUs (AMD EPYC), summing to 44 s.", "Its runs, timed or not, include those on the perfect crystal, and any on an element, but not those behind its hull of competing phases."]}}